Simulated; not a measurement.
{"formula": "RbTlCuBr6", "space_group": "P1", "property": "magnetic ground state among collinear orders", "method": {"name": "r²SCAN+U+rVV10 (U = 3 eV on Cu)", "program": "dft", "known_error": "It can choose the wrong order, or give one to a crystal that really has none, and on three antiferromagnets of divalent Cu in our tests, r²SCAN with a U made the strongest coupling 1.3 to 1.9 times the measured one. Its competing phases and elements may have used any of our builds. Put on one zero, their energies agreed within 0.13 meV per atom in nine of ten, but about one magnetic run in fifty ended in another state."}, "notes": ["The moments are spins alone, and a site's is that within a sphere whose radius is about 0.4 of its atom's shortest bond.", "A label such as Br1 counts that element's sites, in the structure's order.", "The values with spin–orbit coupling rest on a further run, with no atom moved and the spins started along c. All the others leave it out.", "In our tests on five chlorides and bromides, the gap in r²SCAN with a U was up to 1.5 eV too narrow.", "Where Cu is beyond divalent, the gap and the moments can be false: r²SCAN with a U gave both to LaCuO₃, whose films are paramagnetic metals (Wang et al., arXiv:2504.07369, 2025)."], "caution": "Some of these results are doubtful; see the notes after them.", "structure": {"cell": {"a": 6.715, "b": 6.747, "c": 7.082, "alpha": 94.94, "beta": 98.42, "gamma": 109.32}, "sites": [["Rb", "1a", 0, 0, 0], ["Tl", "1a", 0.5999, 0.3683, 0.4954], ["Cu", "1a", 0.2175, 0.6868, 0.5618], ["Br", "1a", 0.2716, 0.4698, 0.289], ["Br", "1a", 0.3427, 0.0638, 0.6933], ["Br", "1a", 0.5174, 0.6449, 0.7736], ["Br", "1a", 0.5715, 0.073, 0.2174], ["Br", "1a", 0.8986, 0.7172, 0.3703], ["Br", "1a", 0.9593, 0.4278, 0.7592]], "relaxed_in": "r²SCAN+U+rVV10 (U = 3 eV on Cu)", "starting_structure": "a calculated one from the Alexandria database"}, "values": {"magnetic_order": "antiferromagnetic", "kind_of_order_is_decided_in_this_method": true, "net_moment_μB_per_formula_unit": 0.0, "site_moments_μB": {"Cu": [0.47, -0.47], "Br1": [0.05, -0.05], "Br2": [0.07, -0.07], "Br3": [0.11, -0.11], "Br5": [0.1, -0.1]}, "with_spin_orbit": {"sizes_of_spin_moments_μB": {"Cu": 0.47}}, "without_it_on_the_same_k_points": {"sizes_of_spin_moments_μB": {"Cu": 0.47}}, "list_of_orders": [{"order": "the ground state's order (spins opposed in all of the Cu–Cu pairs at 6.72 Å, none at 6.75 Å and none at 7.08 Å)", "energy_meV_per_magnetic_atom": -1.9}, {"order": "spins opposed in all of the Cu–Cu pairs at 6.72 Å, none at 6.75 Å and all at 7.08 Å", "energy_meV_per_magnetic_atom": -1.8}, {"order": "spins opposed in all of the Cu–Cu pairs at 6.72 Å, all at 6.75 Å and none at 7.08 Å", "energy_meV_per_magnetic_atom": -1.0}, {"order": "spins opposed in all of the Cu–Cu pairs at 6.72 Å, all at 6.75 Å and all at 7.08 Å", "energy_meV_per_magnetic_atom": -0.9}, {"order": "parallel spins", "energy_meV_per_magnetic_atom": 0}]}, "ground_state": {"method": "r²SCAN+U+rVV10", "program": "dft", "energy_above_hull_meV_per_atom": 47}, "notes_on_the_results": {"notes": ["By their coarse meshes of k-points, the list's energies can be several meV off.", "Spins are opposed in all of the Cu–Cu pairs at 6.72 Å and in none at 6.75 Å. The spins form alternating (100) layers, 6.2 Å apart. With its spins parallel, the net moment is 1.00 μB per formula unit, which counts the spin outside the spheres too.", "This is the lowest state found from 13 collinear starts. The list's distances and energies, per Cu, are from rougher runs with fewer k-points, on the structure relaxed from parallel spins. With the full k-points, and relaxed only where that promised a gain, this state lies 1.9 meV per Cu below parallel spins. Relaxing this order promised next to no gain, so its structure is the one to which the parallel start relaxed. The list leaves out further states, from 0.0 up.", "The electrons with a U may settle in several states, and this is the lowest that a search found in this cell."]}}